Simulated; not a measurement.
{"formula": "Rb3AuTe2", "space_group": "R-3c", "property": "Mössbauer parameters", "of": {"nucleus": "197Au"}, "method": {"name": "r²SCAN+rVV10", "program": "dft", "known_error": "Those of linear gold(I) were 11 to 38% too small, and those of square-planar gold(III) up to 1.9 mm/s off, most of all where the measured one is near zero."}, "notes": ["Spin–orbit coupling is left out, which can move the gradients at and beside Au and Te. In our tests it moved some heavy elements' by next to nothing, and Bi's in Bi₂Se₃ by over half.", "The line was fitted to shifts from −1.47 to +2.45 mm/s, so one outside that range may be further off.", "The remaining notes are on the crystal's structure and ground state.", "The gap in r²SCAN+rVV10 is typically 20 to 30% too narrow, by our tests.", "With spin–orbit coupling a gap in r²SCAN+rVV10 is usually too narrow, so it needn't be nearer the real one than the gap without."], "structure": {"cell": {"a": 9.839, "c": 19.307}, "sites": [["Rb", "18e", 0.2979, 0, 0.25], ["Au", "6b", 0, 0, 0], ["Te", "12c", 0, 0, 0.1346]], "relaxed_in": "r²SCAN+rVV10", "starting_structure": "a calculated one from the Alexandria database"}, "values": {"sites": {"Au": {"isomer_shift_mm_per_s": null, "quadrupole_splitting_mm_per_s": -5.38, "Vzz_1e21_V_per_m2": -50.7, "asymmetry": 0, "Vzz_axis": "along c (towards a neighbouring Te)"}}}, "ground_state": {"method": "r²SCAN+rVV10", "program": "dft", "energy_above_hull_meV_per_atom": 0, "magnetic_order": "none"}, "notes_on_the_results": {"notes": ["The parameters are for atoms at rest. Velocities are for the γ ray of 77.3 keV. The splitting has the sign of eQVzz, for the ground level's tabulated quadrupole moment Q of +547 mb (Stone, IAEA, INDC(NDS)-0833, 2021).", "At Au the isomer shift comes out as +3.32 mm/s.", "By Löwdin's projections in the DFT code, Au's d orbitals hold 9.79 electrons, and dxy + dx²−y² − (dxz + dyz)/2 − dz² is +0.18, with z along the axis of Vzz. These counts move charge from anions to cations, so they compare only between sites with like neighbours, and to about 0.03 electron. A positive imbalance makes Vzz more positive, but uneven p orbitals, which aren't counted, often outweigh it.", "The isomer shift is against a source in Pt, from the density at the nucleus by a straight line that is fitted to the measured shifts of 12 sites. It misses those by nearly a fifth of their range, so the shift isn't given as a value."]}, "run_times": {"this_property": ["r²SCAN+rVV10 single point with electric field gradients (12 atoms, 80 k-points): 17 s on 4 vCPUs (Intel Xeon).", "r²SCAN+rVV10 single point (12 atoms, 80 k-points): 68 s on 4 vCPUs (Intel Xeon).", "Together these used 5.7 vCPU-minutes."]}}